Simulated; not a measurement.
{"formula": "Rb2La2US6", "space_group": "C2/m", "property": "altermagnetism and spin splitting", "method": {"name": "r²SCAN+rVV10", "program": "dft", "known_error": "Its classing of a given order agreed with a second analysis for all 137 antiferromagnets in our tests, so it is as sure as the calculated order and structure."}, "notes": ["These values belong to the calculated collinear order, which may well not be the real one, and another order would have others.", "In the calculated order, spins are opposed in half of the U–U pairs at 7.28 Å and in all at 7.32 Å. The real crystal's pattern can be another.", "The values leave out spin–orbit coupling.", "The remaining notes are on the crystal's structure and ground state.", "A partly filled 5f shell has several states in r²SCAN, and a calculation can end in one that is up to 0.1 eV per atom above the lowest, with another gap and another ranking of the magnetic orders.", "The moments on uranium are the spins alone, without the orbital moment, which opposes the spin and is usually as large or larger. The real moments on uranium, and their order, may be quite different, or they may vanish.", "r²SCAN puts the filled 5f levels of uranium too high and the empty ones too low, so the real gap may be much wider than r²SCAN's.", "With spin–orbit coupling a gap in r²SCAN+rVV10 is usually too narrow, so it needn't be nearer the real one than the gap without.", "r²SCAN+rVV10 can choose the wrong magnetic order, or give one to a crystal that really has none."], "caution": "The crystal's structure or ground state is in some doubt; see the notes after the results.", "values": {"is_altermagnet": false, "largest_spin_moment_within_a_sphere_μB": 1.91}, "structure": {"cell": {"a": 7.316, "b": 12.582, "c": 8.055, "beta": 107.8}, "sites": [["Rb", "4g", 0, 0.1702, 0], ["La", "4h", 0, 0.3342, 0.5], ["U", "2c", 0, 0, 0.5], ["S", "4i", 0.247, 0, 0.3086], ["S", "8j", 0.2218, 0.1602, 0.6915]], "relaxed_in": "r²SCAN+rVV10", "starting_structure": "a calculated one from the Alexandria database"}, "ground_state": {"method": "r²SCAN+rVV10", "program": "dft", "energy_above_hull_meV_per_atom": 46, "magnetic_order": "antiferromagnetic"}, "notes_on_the_results": {"notes": ["It isn't an altermagnet, since a translation takes one spin's atoms to the other's, which makes the two spins' bands the same at every k-point. None of the orders that were searched is one.", "The remaining notes are on the crystal's structure and ground state.", "In its magnetic order, a distortion strains the crystal by up to 0.2%, which is averaged out in the structure that is given."]}}